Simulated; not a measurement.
{"formula": "CoAu2Sn4", "space_group": "C2/m", "property": "magnetic ground state among collinear orders", "method": {"name": "r²SCAN", "program": "dft", "known_error": "On metals of V to Ni other than oxides and halides in our tests, it told rightly whether a magnet has a net moment or is an antiferromagnet in 82 of 96, made strong magnets' net moments 14% too large on average, and gave moments to 13 of 22 that have no magnetic order. Its competing phases and elements may have used any of our builds. Put on one zero, their energies agreed within 0.13 meV per atom in nine of ten, but about one magnetic run in fifty ended in another state."}, "notes": ["The moments are spins alone, and a site's is that within a sphere whose radius is about 0.4 of its atom's shortest bond.", "The values with spin–orbit coupling rest on a further run, with no atom moved and the spins started along c. All the others leave it out.", "Moments that are too large can reverse the polarisation's sign, as they do in iron.", "r²SCAN puts the magnetic metals Cr, Fe and Co too low in energy beside many of their compounds, so one that has been made can seem unstable, most of all where that element is among its competing phases. r²SCAN puts grey tin, the reference for Sn, about 0.1 eV per atom too far below white tin, the metal (against the real difference in Mehl et al., arXiv:2010.07168). So a metal's formation energy can be about 0.1 eV too high for each Sn atom, as our fit to measured intermetallics also finds, with a wide scatter. That changes its energy above the hull only where elemental Sn is a competing phase.", "In our tests r²SCAN made most magnetic metals' net moments too large, a few by over half. A weak moment can be several times too large, and even a large one may not be real."], "caution": "Some of these results are doubtful; see the notes after them.", "values": {"magnetic_order": "ferromagnetic", "kind_of_order_is_decided_in_this_method": true, "net_moment_μB_per_formula_unit": 0.69, "magnetisation_T": 0.053, "site_moments_μB": {"Co": 0.83}, "spin_polarisation_at_fermi_level_percent": -15, "with_spin_orbit": {"sizes_of_spin_moments_μB": {"Co": 0.7}, "net_spin_moment_μB_per_formula_unit": 0.53}, "without_it_on_the_same_k_points": {"sizes_of_spin_moments_μB": {"Co": 0.69}, "net_spin_moment_μB_per_formula_unit": 0.51}, "list_of_orders": [{"order": "parallel spins", "energy_meV_per_magnetic_atom": 0}, {"order": "spins opposed in all of the Co–Co pairs at 4.11 Å and 2/3 at 6.75 Å", "energy_meV_per_magnetic_atom": 6.9}, {"order": "spins opposed in all of the Co–Co pairs at 4.11 Å and 1/3 at 6.75 Å", "energy_meV_per_magnetic_atom": 8.7}, {"order": "spins opposed in none of the Co–Co pairs at 4.11 Å and 1/6 at 6.75 Å", "energy_meV_per_magnetic_atom": 11.9}]}, "structure": {"cell": {"a": 12.861, "b": 4.123, "c": 6.731, "beta": 121.55}, "sites": [["Co", "2a", 0, 0, 0], ["Au", "4i", 0.2542, 0, 0.2574], ["Sn", "4i", 0.1036, 0, 0.448], ["Sn", "4i", 0.3923, 0, 0.0516]], "relaxed_in": "r²SCAN", "starting_structure": "a calculated one from the Alexandria database"}, "ground_state": {"method": "r²SCAN", "program": "dft", "energy_above_hull_meV_per_atom": 27}, "notes_on_the_results": {"notes": ["By their coarse meshes of k-points, the list's energies can be several meV off.", "The polarisation is averaged over about 0.1 eV, and is negative since it favours the minority spin.", "This is the lowest state found from eight collinear starts. The list's distances and energies, per Co, are from rougher runs with fewer k-points, on the structure relaxed from parallel spins. With the two compared states relaxed and with the full k-points, the best other state lies 8.9 meV per Co higher. The list leaves out further states, from +13.3 up."]}}